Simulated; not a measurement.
{"formula": "SrAu2SnS4", "space_group": "I222", "property": "surface energy and band edges", "of": {"face": "(0 1 3)", "terminations": ["half a plane of S, with Sr at 0.51 Å, half a plane of S at 0.97 Å and Au at 1.28 Å beneath it as cut", "half a plane of S, with half a plane of S at 0.97 Å and Au at 1.28 Å beneath it as cut"]}, "method": {"name": "r²SCAN+rVV10 on a slab", "program": "dft"}, "notes": ["The cut isn't flat, but goes round some atoms.", "The slab's two sides differ, so its energy and stress are their means, and any pair of numbers is in the order of the terminations.", "The slab is bare and stoichiometric. A learned potential (PET-OMat) chose its cut.", "The values leave out spin–orbit coupling."], "caution": "Some of these results are doubtful; see the notes after them.", "structure": {"cell": {"a": 6.514, "b": 7.61, "c": 8.038}, "sites": [["Sr", "2a", 0, 0, 0], ["Au", "4h", 0.5, 0.3048, 0], ["Sn", "2d", 0, 0.5, 0], ["S", "8k", 0.212, 0.3086, 0.83]], "relaxed_in": "r²SCAN+rVV10", "starting_structure": "a calculated one, made by putting other elements into a structure from the Materials Project or the Crystallography Open Database and relaxing it with the learned potential PET-OMat", "slab": {"atoms": 56, "thickness_A": 17.7, "surface_cell": {"a": 6.51, "b": 12.53, "gamma": 74.9}}}, "values": {"mean_surface_energy_J_per_m2": null, "ionisation_energy_eV": null, "electron_affinity_eV": null}, "ground_state": {"method": "r²SCAN+rVV10", "program": "dft", "energy_above_hull_meV_per_atom": 57, "magnetic_order": "none"}, "notes_on_the_results": {"notes": ["As cut, the slab seems to have an electric field inside, from a polar cut or from charge that passes between its sides, and it wasn't relaxed. Another termination of this face needn't have one. Such a field tilts a slab's levels, and makes its energy depend on its thickness. So its figures are unreliable, and none is given as a value.", "The cut breaks 2.5 Sr–S (3.05 Å) bonds per nm², besides 7.6 Au–S (3.11 Å) and 7.6 Sr–S (3.56 Å) contacts, for the two new faces together.", "The remaining notes are on the crystal's structure and ground state.", "At its size, the gap in r²SCAN+rVV10 is typically 20 to 40% too narrow, by our tests, and can be under half the real one."], "on_the_method": {"known_error": "None applies, since it gives no value."}}, "run_times": {"this_property": ["The learned potential PET-OMat, first guess at the structure, which DFT may not use (8 atoms): 9 s on 4 vCPUs (AMD EPYC).", "The learned potential PET-OMat, screening and relaxations of candidate slabs, 5 runs (at most 128 atoms): from 90 s (1 face) to 5.9 min (12 faces) on 16 vCPUs, summing to 13 min.", "r²SCAN+rVV10 relaxation in a fixed cell, 6 runs (6 k-points, cell with vacuum): from 16 s (24 atoms, 5 steps) to 86 s (64 atoms, 7 steps) on 16 vCPUs (Intel Xeon), summing to 5.6 min.", "r²SCAN+rVV10 single point, 10 runs: from 20 s (48 atoms, 4 k-points, cell with vacuum) to 8.0 min (56 atoms, 45 k-points, cell with vacuum) on 16 vCPUs (Intel Xeon), summing to 15 min.", "r²SCAN+rVV10 single point, 6 runs: from 14 s (8 atoms, 84 k-points) to 38 s (24 atoms, 12 k-points, cell with vacuum) on 4 vCPUs (Intel Xeon), summing to 2.4 min.", "r²SCAN+rVV10 single point with band energies, 3 runs (cell with vacuum): from 44 s (40 atoms, 12 k-points, bands at 16 k-points) to 2.8 min (64 atoms, 6 k-points, bands at 14 k-points) on 16 vCPUs (Intel Xeon), summing to 6.0 min.", "r²SCAN+rVV10 single point with band energies, 2 runs (8 atoms, bands at 1 k-point): 10 s (32 k-points) and 16 s (96 k-points) on 4 vCPUs (Intel Xeon).", "HSE06 single point (8 atoms, 96 k-points): 13 s on 16 vCPUs (AMD EPYC).", "HSE06 single point, 3 runs (4 k-points, cell with vacuum): from 36 s (24 atoms) to 2.4 min (48 atoms) on 16 vCPUs (Intel Xeon), summing to 5.3 min.", "Together these used 12 vCPU-hours.", "These runs were for 4 cuts of its faces together."]}}